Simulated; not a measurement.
{"material": "amorphous SiO₂/largely crystalline HfO₂ with an oxide layer of 75% Sc and 25% Sm", "family": "dipole layers between amorphous silica and largely crystalline hafnia", "design": {"dopant": "Sm", "codopant": "Sc", "share": 75}, "added_cations_1e14_per_cm2": {"Sc": 5.44, "Sm": 1.81}, "method": "Learned potentials made this structure. NEP89 quenched the two films, and PET-MAD relaxed them, and then, with every mass set to 25 u, melted the middle of the stack at 5000 K, held it at 3200 K for 4.5 ps, cooled it to 1400 K in 9 ps and then to 100 K, and relaxed it. r²SCAN in our DFT code at 500 eV (PAW, Γ point, dipole correction) then relaxed it for up to 12 steps, towards 0.12 eV/Å. Atoms tagged 0 stayed where the potentials put them, and those tagged 2 moved as one body. The undoped stacks' and crystalline oxides' values were calculated beforehand in our DFT code, with the same PAW files. A threshold shift is the vacuum step of a blank, which is the same stack with a layer of HfO₂, less this stack's. The learned potential is poor for open 4f shells, so it melted Y in place of Sm, and only the DFT relaxation tells the two apart. There Sm is trivalent, with its 4f electrons held in the core, so their levels are left out of the gap.", "check_against_measurements": "This method missed its check: for six elements, differences between mean shifts were 0.32 V off, where 0.25 was allowed and predicting no change gives 0.44. That supports a large change's direction, and not its size. The other quantities are unchecked. Measured with Sc alone, in other stacks: −0.05 V for a whole film of its oxide, with fixed charge taken out (Adachi et al., ECS Transactions 11(4), 157, 2007). No measured shift was compared for Sm.", "limits": "There is no silicon channel, gate metal or fixed charge, and the layer was put at the interface by hand. The potentials have no explicit long-range electrostatics. PET-MAD's energies favour large dipoles more than r²SCAN's do, so it probably exaggerates differences between layers. The slab's free faces can set its gap. The melt's height is fixed by an assumed volume for each oxide, which the added thickness mostly repeats.", "note": "This is one small glass. Its step scatters from glass to glass by 0.6 to 1.2 V, depending on the layer, so only the mean of many is a prediction. A state's shares are as our DFT code divides it among the atoms, and another division would give other shares.", "caution": "Some of these results are doubtful; see the notes after them.", "zero_of_the_shifts": "The blank only adds HfO₂ to HfO₂, which should shift nothing, yet its vacuum step lies 0.26 ± 0.05 V from that of the stack with no layer, for an unknown cause. So the zero of these shifts is unsure by about that much, and those from the blank were mostly more negative than the measured ones. This layer's mean shift is negative from the blank and positive from the stack with no layer, so the calculation doesn't show which way it moves a threshold.", "threshold_shift_of_all_cells_V": {"mean": -0.193, "standard_error": 0.064, "cells": 128, "mean_from_the_stack_with_no_layer": 0.072}, "r2SCAN": {"vacuum_step_hafnia_less_silica_eV": -1.681, "slab_gap_eV": 4.067, "highest_filled_state_shares": {"O": 0.95, "Si": 0.03, "Hf": 0.0, "Sm": 0.01, "Sc": 0.0}, "lowest_empty_state_shares": {"O": 0.37, "Si": 0.0, "Hf": 0.53, "Sm": 0.0, "Sc": 0.1}, "threshold_shift_V": 0.131, "largest_force_left_eV_per_angstrom": 0.108, "dopants": {"Sc": {"effective_coordination_number": 4.65, "oxygen_bond_angstrom": 2.049, "share_of_its_oxygens_on_Si": 0.29, "share_of_its_oxygens_on_Hf": 0.62}, "Sm": {"effective_coordination_number": 5.36, "oxygen_bond_angstrom": 2.312, "share_of_its_oxygens_on_Si": 0.27, "share_of_its_oxygens_on_Hf": 0.73}}, "Si_O_Si_bridges": 42, "oxygens_on_one_Si": 12, "O_O_bonds": 0}, "structure_from_the_learned_potentials": {"cell_angstrom": [10.5, 10.5, 29.0], "elements": "O O Si O O O O O O O Si O O O Si Si O O Si Si O O Si Si O O Si O Si Si O Si Si Si Si Si O Si Si O Si O Si O O O O O Si O O O O O O Si O O O O O O O Si O O Si O O O O O Hf O O Hf O O O O O Hf Hf Hf O Hf O O O O Hf O O O Hf O O Hf Hf O O O O O O O Hf O O O Hf Hf Hf O O O O O O O O Hf O O O Hf Hf Hf O Hf O Hf O O Hf O O O O Hf Hf Hf O O Sm Sm O Sc Sc O Sc Sc O Sc O O O O O O Sc O O O", "tags": "01011101001011010000100101111100011100000000010100001111011111011111100021121221221111222221221111221121121221112112212122112112122221121122122111111111111111111111", "positions_angstrom": [[8.918, 8.432, 8.452], [0.753, 0.311, 10.97], [9.775, 1.052, 7.218], [6.401, 2.745, 10.802], [7.164, 8.732, 10.265], [3.212, 1.137, 11.795], [4.837, 8.443, 8.05], [9.306, 7.11, 13.55], [6.283, 1.078, 8.666], [0.777, 1.049, 6.631], [6.385, 9.122, 11.601], [5.702, 6.305, 5.622], [10.346, 1.822, 13.415], [4.949, 6.519, 10.003], [7.134, 6.383, 6.494], [0.443, 0.474, 14.027], [3.78, 4.45, 5.367], [2.109, 9.531, 5.506], [1.842, 8.138, 6.347], [5.511, 2.351, 8.02], [10.324, 9.602, 13.433], [2.535, 3.349, 7.32], [4.111, 5.93, 6.017], [8.945, 4.992, 10.348], [6.579, 3.515, 7.797], [3.777, 6.559, 17.12], [10.062, 1.304, 10.395], [3.183, 6.351, 11.859], [6.733, 8.551, 14.443], [8.572, 7.97, 9.97], [4.159, 5.885, 7.641], [8.142, 3.76, 7.519], [2.794, 3.078, 8.889], [1.971, 6.124, 12.874], [0.976, 4.188, 10.879], [10.155, 8.159, 12.677], [8.94, 2.442, 6.919], [2.239, 0.499, 6.204], [9.228, 8.556, 6.861], [8.087, 7.658, 6.092], [5.133, 6.892, 8.484], [8.111, 5.044, 6.494], [3.501, 2.99, 6.056], [4.367, 2.756, 9.089], [4.866, 2.257, 6.546], [0.11, 2.81, 10.802], [2.849, 6.98, 5.698], [8.205, 6.409, 10.179], [3.508, 9.333, 8.379], [3.264, 0.193, 7.485], [6.653, 6.576, 8.036], [2.259, 8.384, 7.916], [6.053, 0.217, 11.394], [9.628, 8.38, 11.14], [1.268, 4.668, 12.444], [2.353, 0.604, 10.56], [0.204, 7.961, 6.404], [2.288, 4.195, 9.939], [8.449, 1.088, 10.759], [5.03, 8.272, 11.875], [3.452, 9.257, 16.11], [2.074, 0.424, 14.264], [8.663, 4.085, 9.03], [6.844, 1.296, 10.325], [3.186, 9.818, 9.899], [0.025, 5.358, 10.311], [4.718, 6.676, 11.577], [2.098, 1.699, 9.372], [1.118, 7.459, 12.646], [9.102, 10.183, 6.609], [2.8, 1.732, 5.273], [9.939, 0.973, 8.838], [10.213, 8.091, 23.3], [3.031, 8.016, 19.069], [1.422, 9.747, 17.833], [6.713, 2.843, 23.302], [2.003, 2.54, 16.56], [1.466, 4.136, 23.674], [3.213, 1.368, 21.913], [5.69, 7.342, 14.675], [10.211, 9.342, 21.716], [3.213, 2.842, 23.3], [5.172, 10.183, 16.64], [10.172, 9.953, 19.353], [9.112, 9.814, 17.515], [10.151, 6.179, 18.892], [8.463, 1.697, 23.727], [3.213, 6.619, 21.915], [6.714, 6.618, 21.914], [8.461, 9.386, 23.674], [8.463, 5.506, 22.202], [8.405, 0.131, 20.077], [10.214, 6.62, 21.911], [1.462, 1.695, 23.725], [3.141, 9.925, 19.537], [5.007, 0.013, 20.113], [5.965, 9.965, 14.789], [9.792, 3.157, 19.822], [3.213, 8.092, 23.302], [4.962, 1.696, 23.726], [1.418, 0.206, 20.151], [1.012, 6.457, 17.409], [10.212, 1.369, 21.914], [0.084, 0.544, 15.692], [8.701, 6.364, 17.304], [4.964, 6.946, 23.726], [7.981, 8.21, 17.568], [6.712, 9.341, 21.718], [10.212, 4.093, 21.72], [6.463, 4.076, 17.471], [6.616, 1.044, 19.488], [9.044, 1.209, 16.867], [6.714, 8.091, 23.301], [1.358, 5.774, 20.059], [10.373, 4.151, 18.257], [4.959, 4.137, 23.675], [8.459, 4.138, 23.676], [5.026, 5.499, 19.966], [6.713, 1.369, 21.915], [5.404, 2.658, 19.415], [8.465, 6.945, 23.727], [4.963, 0.256, 22.202], [3.744, 0.628, 17.979], [10.109, 1.524, 18.558], [3.213, 4.092, 21.716], [2.214, 0.599, 16.298], [6.61, 4.284, 19.404], [1.462, 0.256, 22.199], [2.831, 4.348, 18.155], [4.963, 5.506, 22.202], [4.962, 9.386, 23.675], [8.461, 0.257, 22.201], [6.712, 4.091, 21.718], [4.727, 4.218, 15.565], [4.319, 6.071, 15.301], [1.461, 9.386, 23.672], [7.732, 4.737, 14.362], [8.616, 5.118, 19.97], [3.213, 9.34, 21.717], [10.213, 2.842, 23.302], [3.225, 5.94, 19.194], [1.462, 5.506, 22.202], [1.462, 6.946, 23.727], [6.879, 0.967, 17.465], [4.226, 2.916, 17.404], [4.558, 1.033, 13.426], [5.572, 5.629, 12.422], [6.626, 3.976, 12.308], [2.282, 8.007, 17.148], [7.939, 2.668, 19.651], [1.204, 4.373, 16.728], [6.699, 3.45, 15.42], [4.296, 1.33, 15.678], [8.899, 6.16, 15.169], [6.039, 2.609, 13.673], [2.537, 6.04, 14.414], [7.916, 8.223, 15.53], [6.126, 8.79, 17.778], [9.448, 8.035, 19.216], [10.392, 4.723, 15.183], [9.53, 3.544, 13.808], [8.588, 4.314, 11.803], [8.517, 2.493, 15.499], [7.272, 8.84, 12.94]]}, "structure_after_r2SCAN": {"cell_angstrom": [10.5, 10.5, 29.0], "elements": "O O Si O O O O O O O Si O O O Si Si O O Si Si O O Si Si O O Si O Si Si O Si Si Si Si Si O Si Si O Si O Si O O O O O Si O O O O O O Si O O O O O O O Si O O Si O O O O O Hf O O Hf O O O O O Hf Hf Hf O Hf O O O O Hf O O O Hf O O Hf Hf O O O O O O O Hf O O O Hf Hf Hf O O O O O O O O Hf O O O Hf Hf Hf O Hf O Hf O O Hf O O O O Hf Hf Hf O O Sm Sm O Sc Sc O Sc Sc O Sc O O O O O O Sc O O O", "tags": "01011101001011010000100101111100011100000000010100001111011111011111100021121221221111222221221111221121121221112112212122112112122221121122122111111111111111111111", "positions_angstrom": [[8.918, 8.432, 8.452], [0.702, 0.336, 10.957], [9.775, 1.052, 7.218], [6.356, 2.794, 10.793], [7.017, 8.711, 10.148], [3.102, 1.298, 11.664], [4.837, 8.443, 8.05], [9.102, 7.071, 13.344], [6.283, 1.078, 8.666], [0.777, 1.049, 6.631], [6.264, 9.145, 11.482], [5.702, 6.305, 5.622], [10.05, 1.821, 13.202], [4.997, 6.471, 10.011], [7.134, 6.383, 6.494], [0.131, 0.495, 13.867], [3.78, 4.45, 5.367], [2.109, 9.531, 5.506], [1.842, 8.138, 6.347], [5.511, 2.351, 8.02], [9.965, 9.618, 13.359], [2.535, 3.349, 7.32], [4.111, 5.93, 6.017], [8.901, 5.02, 10.322], [6.579, 3.515, 7.797], [3.524, 6.557, 16.892], [10.017, 1.339, 10.388], [2.938, 6.563, 11.585], [6.638, 8.629, 14.331], [8.45, 7.974, 9.913], [4.159, 5.885, 7.641], [8.142, 3.76, 7.519], [2.794, 3.078, 8.889], [1.821, 6.26, 12.702], [0.936, 4.23, 10.812], [9.938, 8.195, 12.575], [8.94, 2.442, 6.919], [2.239, 0.499, 6.204], [9.228, 8.556, 6.861], [8.087, 7.658, 6.092], [5.133, 6.892, 8.484], [8.111, 5.044, 6.494], [3.501, 2.99, 6.056], [4.367, 2.756, 9.089], [4.866, 2.257, 6.546], [0.072, 2.857, 10.746], [2.849, 6.98, 5.698], [8.118, 6.416, 10.18], [3.508, 9.333, 8.379], [3.264, 0.193, 7.485], [6.653, 6.576, 8.036], [2.259, 8.384, 7.916], [6.001, 0.253, 11.316], [9.487, 8.463, 11.04], [1.222, 4.752, 12.352], [2.276, 0.63, 10.486], [0.204, 7.961, 6.404], [2.271, 4.21, 9.909], [8.405, 1.134, 10.733], [4.877, 8.353, 11.767], [3.206, 9.257, 15.862], [1.744, 0.391, 14.073], [8.663, 4.085, 9.03], [6.82, 1.354, 10.303], [3.147, 9.837, 9.89], [-0.025, 5.404, 10.258], [4.517, 6.761, 11.516], [2.041, 1.707, 9.287], [0.932, 7.581, 12.59], [9.102, 10.183, 6.609], [2.8, 1.732, 5.273], [9.939, 0.973, 8.838], [9.902, 8.165, 23.07], [2.762, 8.05, 18.816], [1.137, 9.741, 17.592], [6.402, 2.917, 23.072], [1.723, 2.545, 16.354], [1.155, 4.21, 23.444], [2.902, 1.442, 21.682], [5.575, 7.468, 14.657], [9.9, 9.416, 21.486], [2.902, 2.915, 23.07], [4.895, 10.178, 16.422], [9.888, 9.999, 19.13], [8.798, 9.877, 17.332], [9.867, 6.216, 18.68], [8.152, 1.771, 23.496], [2.902, 6.692, 21.684], [6.403, 6.692, 21.684], [8.15, 9.46, 23.444], [8.152, 5.579, 21.971], [8.122, 0.198, 19.862], [9.903, 6.694, 21.68], [1.151, 1.769, 23.494], [2.847, 9.948, 19.306], [4.693, 0.088, 19.892], [5.91, 10.06, 14.666], [9.513, 3.178, 19.618], [2.902, 8.166, 23.071], [4.652, 1.769, 23.496], [1.132, 0.255, 19.92], [0.722, 6.486, 17.183], [9.901, 1.443, 21.683], [-0.226, 0.618, 15.521], [8.424, 6.382, 17.119], [4.653, 7.019, 23.496], [7.723, 8.236, 17.39], [6.401, 9.415, 21.487], [9.901, 4.166, 21.49], [6.222, 4.181, 17.307], [6.326, 1.098, 19.281], [8.749, 1.261, 16.688], [6.403, 8.164, 23.071], [1.072, 5.846, 19.838], [10.075, 4.187, 18.062], [4.648, 4.21, 23.444], [8.148, 4.212, 23.446], [4.736, 5.572, 19.751], [6.402, 1.442, 21.684], [5.142, 2.726, 19.252], [8.154, 7.019, 23.496], [4.652, 0.329, 21.971], [3.46, 0.612, 17.744], [9.838, 1.569, 18.354], [2.902, 4.166, 21.486], [1.934, 0.605, 16.074], [6.338, 4.358, 19.234], [1.151, 0.33, 21.969], [2.518, 4.39, 17.962], [4.652, 5.58, 21.972], [4.651, 9.46, 23.444], [8.15, 0.331, 21.971], [6.402, 4.164, 21.488], [4.534, 4.262, 15.348], [4.186, 6.12, 15.08], [1.15, 9.46, 23.442], [7.523, 4.85, 14.202], [8.31, 5.202, 19.766], [2.902, 9.414, 21.487], [9.902, 2.916, 23.072], [2.943, 5.993, 18.962], [1.151, 5.58, 21.972], [1.151, 7.019, 23.496], [6.554, 1.066, 17.264], [3.988, 2.939, 17.205], [4.528, 1.116, 13.24], [5.186, 5.719, 12.544], [6.464, 4.16, 12.232], [2.023, 8.001, 16.873], [7.666, 2.726, 19.447], [0.94, 4.375, 16.557], [6.528, 3.578, 15.308], [4.02, 1.319, 15.459], [8.743, 6.213, 15.02], [5.953, 2.77, 13.537], [2.423, 6.2, 14.214], [7.854, 8.303, 15.366], [5.88, 8.84, 17.584], [9.176, 8.08, 19.001], [10.186, 4.753, 14.994], [9.287, 3.565, 13.663], [8.489, 4.345, 11.755], [8.305, 2.587, 15.335], [7.144, 8.834, 12.808]]}, "notes_on_the_results": {"known_limit": "Where our DFT code holds a lanthanide's 4f shell in the core, it uses pslibrary's PAW files with an added f projector. That projector was set by agreement with VASP, so a repeat in VASP isn't wholly independent. "}, "run_times": ["melt and quench of 2 cells with the learned potential PET-MAD, 64 runs (164 atoms): 2,531 to 5,647 s each on 4 vCPUs (AMD EPYC, Intel Xeon).", "r²SCAN relaxation in our DFT code, 128 runs (164 atoms): 131 to 772 s each on 16 vCPUs (AMD EPYC, Intel Xeon).", "HSE06 single point in our DFT code, 4 runs (164 atoms): 539 to 1,003 s each on 16 vCPUs (AMD EPYC, Intel Xeon)."]}